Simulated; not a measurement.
{"formula": "Sr5Si3", "space_group": "I4/mcm", "property": "electric field gradients and quadrupole couplings", "method": {"name": "r²SCAN", "program": "dft", "known_error": "In our tests on 74 crystals, 83 quadrupole couplings of various elements lay typically 10% from the measured ones, and within 25% four times in five, though small ones can be far off."}, "notes": ["The gradients are for atoms at rest. Vzz is the tensor's principal value of largest size. A coupling is the size of eQVzz/h, for the isotope's tabulated quadrupole moment Q (Stone, IAEA, INDC(NDS)-0833, 2021). A site's number counts its element's sites in the structure's order."], "caution": "Some of these results are doubtful; see the notes after them.", "values": {"sites": {"Sr1": {"Vzz_1e21_V_per_m2": 9.23, "asymmetry": 0.0, "Vzz_axis": "along c", "isotope": "87Sr", "quadrupole_coupling_size_MHz": 68.1, "highest_NQR_line_MHz": 11.4}, "Sr2": {"Vzz_1e21_V_per_m2": 4.1, "asymmetry": 0.11, "Vzz_axis": "towards a neighbouring Si", "isotope": "87Sr", "quadrupole_coupling_size_MHz": 30.2, "highest_NQR_line_MHz": 5.04}, "Si1": {"Vzz_1e21_V_per_m2": -0.26, "asymmetry": 0.0}, "Si2": {"Vzz_1e21_V_per_m2": 2.81, "asymmetry": 0.06}}}, "structure": {"cell": {"a": 8.094, "c": 15.784}, "sites": [["Sr", "4c", 0, 0, 0], ["Sr", "16l", 0.1809, 0.6809, 0.1399], ["Si", "4a", 0, 0, 0.25], ["Si", "8h", 0.3927, 0.8927, 0]], "relaxed_in": "r²SCAN", "starting_structure": "a measured one from the Crystallography Open Database"}, "ground_state": {"method": "r²SCAN", "program": "dft", "energy_above_hull_meV_per_atom": 2, "magnetic_order": "none"}, "notes_on_the_results": {"notes": ["At Si1 and Si2, a coarser mesh of k-points may change the gradient by up to a quarter, or by 0.04 × 10²¹ V/m² where it is small."]}, "run_times": {"this_property": ["r²SCAN single point with electric field gradients, 2 runs (16 atoms): 10 s (200 k-points) and 14 s (392 k-points) on 16 vCPUs."]}}